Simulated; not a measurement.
{"formula": "Sm3Ru2Ge4", "space_group": "C2/m", "property": "Bader charges", "method": {"name": "r²SCAN, with Bader's analysis of the density", "program": "our DFT code", "known_error": "In our tests on ten compounds of lanthanides with 4f in the core, our DFT code's charge on the lanthanide was 0.03 to 0.08 e higher than VASP's, and no other element's differed by more."}, "notes": ["Sites are numbered by element in the order of the structure's list, and are given only where an element's atoms differ by 0.05 e or more.", "A Bader charge is not an oxidation state: in a salt it's usually smaller, and in an alloy it also counts how the atoms share the space.", "Our own script averages the atoms' charges, and gives any maximum of the density on a bond between two like atoms of a non-metal or metalloid to those atoms.", "Electrons between the atoms, as in an electride, count as an atom's unless the density has a maximum there.", "The remaining notes are on the crystal's structure and ground state.", "Sm is calculated as trivalent, with its 4f electrons held in the core, so their moment and levels are left out. Its PAW file is pslibrary's, regenerated with an added f projector that was set by agreement with VASP."], "values": {"mean_charges_e": {"Sm": 1.5, "Ru": -0.8, "Ge": -0.73}, "charges_of_unlike_sites_e": {"Ge1": -0.54, "Ge2": -0.91}, "mean_basin_volumes_Å3": {"Sm": 19.0, "Ru": 20.5, "Ge": 21.9}}, "structure": {"cell": {"a": 10.961, "b": 4.334, "c": 8.266, "beta": 109.23}, "sites": [["Sm", "2a", 0, 0, 0], ["Sm", "4i", 0.38, 0, 0.3033], ["Ru", "4i", 0.3144, 0, 0.6389], ["Ge", "4i", 0.1003, 0, 0.4028], ["Ge", "4i", 0.2876, 0, 0.9195]], "relaxed_in": "r²SCAN", "starting_structure": "a calculated one from the Materials Project"}, "ground_state": {"method": "r²SCAN", "program": "our DFT code", "energy_above_hull_meV_per_atom": 19, "magnetic_order_without_4f_moments": "none"}, "run_times": {"this_property": ["Our DFT code, r²SCAN single point with Bader charges (9 atoms, 480 k-points): 15 s on 16 vCPUs (AMD EPYC)."]}}